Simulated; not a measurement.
{"material": "amorphous Hf₈₉Si₁₁ oxide", "family": "amorphous high-κ oxides", "design": {"base": "Hf", "second": "Si", "second_percent": 11, "third": null, "third_percent": 0, "fourth": null, "fourth_percent": 0, "nitrogen": 0}, "nominal_atomic_percent": {"Hf": 29.67, "O": 66.67, "Si": 3.67}, "method": "One cell of this glass, which learned potentials quenched from the melt and DFT then relaxed. One cell's values scatter about the glass's. Springs kept the hot anions from pairing. So fast a quench leaves more disorder than a real glass has, and the composition may really crystallise or unmix. VASP then calculated the cells in r²SCAN+rVV10 at one k-point, without spin. A cell counts as relaxed if no force is over 0.15 eV/Å. A learned potential proposes how the ions follow a strain or a field, and directions in which it slides are pinned. That can leave one cell's modulus a fifth too high. The moduli are Voigt's averages, an upper bound. Neighbours are counted within 1.32 times the cation's usual distance to its three nearest anions, and their means are over the cations. The mean bond length averages each kind of bond's median. The formation energy is from the elements' crystals and molecules, whose runs had their own cutoff and k-meshes, with no correction. The electrons' responses are plain r²SCAN's. The spectrum is of independent electrons on a finer mesh, with the empty bands raised by HSE06's shift. Tauc's line is fitted where α is 30,000 to 200,000 per cm, and no gap is given where it ends well below the cells' lowest transitions. The index is at 633 nm, from ε∞ in a finite field, with that spectrum's dispersion.", "check_against_measurements": {"summary": "Against measurements on dense films and bulk glasses of oxides and oxynitrides, this method's mean error, and its root-mean-square error in a change, were: density 1% low and 5% (45 cases); Young's modulus 18% low and 21% (29 cases); index 1% high and 3% (34 cases); dielectric constant κ 3% low and 37% (76 cases); Tauc gap 13% low and 23% (31 cases, and 1 with no value). Over amorphous materials of all sorts, they were 1% high and 2% for 50 bond lengths, and 1% high and 13% for 53 coordination numbers. No formation energy or thermal conductivity was compared.", "properties": {"density": {"bar": "met", "least_change_taken_as_resolved": "12%"}, "Young's modulus": {"bar": "missed, with an error in a change of 21% (23% among films), against a bar of 11% and 64% for predicting no change", "least_change_taken_as_resolved": "26%"}, "refractive index": {"bar": "missed, with an error in a change of 4.1% among films, against a bar of 3.5% and 19% for predicting no change", "least_change_taken_as_resolved": "7%"}, "dielectric constant κ": {"bar": "missed, with an error in a change of 37% (45% among films), against a bar of 15% and 90% for predicting no change", "least_change_taken_as_resolved": "57%"}, "Tauc gap": {"bar": "missed, with an error in a change of 23%, against a bar of 9% and 39% for predicting no change", "least_change_taken_as_resolved": "26%"}, "mean bond length": {"bar": "missed, with an error in a change of 2.7% among films, against a bar of 2% and 22% for predicting no change", "least_change_taken_as_resolved": "4%"}, "mean coordination number": {"bar": "missed, with an error in a change of 13% (15% among films), against a bar of 10% and 69% for predicting no change", "least_change_taken_as_resolved": "17%"}}}, "atoms_in_the_cell": {"Hf": 30, "O": 66, "Si": 3}, "density_g_per_cm3": 8.864, "youngs_modulus_gpa": 158.532, "mean_coordination": 6.242, "mean_bond_length_angstrom": 2.081, "formation_energy_ev_per_atom": -3.657, "static_dielectric_constant": 18.247, "refractive_index": 2.045, "tauc_gap_ev": 5.526, "bulk_modulus_gpa": 135.498, "shear_modulus_gpa": 60.74, "electronic_dielectric_constant": 4.067, "hse06_gap_between_levels_at_gamma_ev": 5.175, "failures": [], "structure_from_the_learned_potential": {"cubic_cell_side_angstrom": 10.701, "positions_angstrom": {"Hf": [[7.024, 1.267, 4.936], [7.823, 7.461, 0.614], [8.857, 2.558, 10.327], [4.46, 6.373, 4.71], [0.114, 9.227, 1.008], [0.055, 1.843, 2.133], [2.481, 9.22, 6.944], [2.091, 3.52, 0.131], [0.753, 0.698, 8.509], [2.034, 8.115, 3.779], [10.393, 10.077, 4.703], [7.955, 5.306, 5.788], [4.684, 7.247, 1.41], [0.007, 4.376, 7.926], [5.083, 4.016, 6.693], [1.015, 4.916, 3.392], [4.85, 0.843, 7.661], [4.187, 3.653, 2.845], [6.826, 5.305, 9.271], [10.047, 7.743, 8.537], [7.259, 8.423, 6.637], [7.933, 4.156, 2.613], [5.02, 9.508, 4.516], [10.025, 2.688, 5.254], [5.13, 8.504, 9.179], [3.06, 5.814, 8.41], [7.981, 10.22, 9.399], [2.524, 2.136, 5.49], [3.153, 0.102, 10.515], [5.755, 2.11, 0.504]], "O": [[9.33, 7.806, 1.972], [1.934, 0.88, 1.664], [9.755, 4.507, 6.144], [4.796, 1.292, 9.653], [1.767, 4.281, 8.984], [8.407, 5.98, 3.812], [0.147, 2.426, 7.24], [5.99, 7.779, 5.104], [7.383, 1.059, 10.562], [0.684, 9.319, 8.043], [8.965, 8.622, 4.482], [8.765, 9.258, 7.76], [7.828, 5.437, 1.139], [2.518, 6.078, 3.967], [7.029, 4.521, 7.419], [9.229, 4.122, 9.14], [0.515, 9.407, 3.056], [3.648, 2.485, 7.13], [3.689, 5.588, 6.52], [6.031, 5.133, 5.179], [1.237, 10.166, 10.332], [6.88, 3.497, 10.213], [6.147, 7.336, 7.882], [6.762, 8.988, 10.374], [9.012, 0.858, 5.299], [3.33, 7.756, 8.27], [8.651, 6.925, 6.671], [8.389, 6.675, 9.429], [0.19, 2.771, 0.342], [4.372, 0.651, 1.46], [0.645, 6.319, 7.838], [8.687, 2.614, 1.629], [9.549, 0.987, 9.174], [6.738, 10.141, 5.696], [2.892, 6.024, 10.634], [3.077, 10.004, 3.536], [6.092, 2.056, 6.525], [0.834, 5.339, 1.287], [4.037, 3.709, 4.862], [1.84, 7.812, 1.651], [1.694, 0.53, 6.652], [1.026, 8.873, 5.477], [6.22, 10.034, 8.176], [9.876, 0.247, 1.542], [1.293, 3.644, 5.099], [3.456, 1.759, 3.707], [0.483, 7.409, 10.309], [4.709, 5.542, 2.655], [5.704, 6.672, 10.37], [9.284, 8.964, 10.332], [4.161, 7.949, 3.241], [7.983, 3.216, 4.676], [0.556, 1.293, 4.167], [6.428, 7.793, 1.995], [0.152, 6.782, 3.805], [10.094, 3.628, 3.316], [2.125, 3.55, 2.345], [3.518, 10.169, 8.569], [6.127, 3.092, 2.407], [3.388, 8.098, 5.485], [4.033, 3.275, 0.711], [5.86, 0.418, 3.615], [4.028, 8.878, 0.215], [4.775, 4.753, 8.652], [2.137, 1.743, 9.646], [4.082, 10.504, 6.07]], "Si": [[1.504, 6.623, 0.575], [3.215, 0.604, 2.628], [9.334, 7.331, 3.544]]}}, "structure_relaxed_by_dft": {"cubic_cell_side_angstrom": 10.676, "positions_angstrom": {"Hf": [[6.98, 1.239, 4.949], [7.87, 7.437, 0.634], [8.87, 2.548, 10.288], [4.424, 6.289, 4.668], [0.095, 9.258, 1.063], [0.038, 1.856, 2.131], [2.462, 9.118, 6.881], [2.084, 3.49, 0.146], [0.875, 0.62, 8.455], [2.004, 8.075, 3.769], [10.528, 10.119, 4.918], [7.91, 5.254, 5.796], [4.688, 7.209, 1.405], [0.131, 4.352, 7.879], [5.012, 3.986, 6.688], [0.988, 4.932, 3.304], [4.736, 0.81, 7.664], [4.143, 3.589, 2.837], [6.852, 5.301, 9.19], [10.038, 7.697, 8.495], [7.36, 8.357, 6.498], [7.892, 4.136, 2.621], [4.999, 9.421, 4.533], [9.94, 2.73, 5.19], [5.299, 8.378, 9.175], [3.051, 5.901, 8.39], [8.016, 10.209, 9.355], [2.32, 2.21, 5.516], [3.115, 0.079, 10.536], [5.746, 2.131, 0.48]], "O": [[9.275, 7.9, 2.055], [1.885, 0.761, 1.705], [9.673, 4.423, 6.22], [4.74, 1.218, 9.666], [1.843, 4.352, 9.028], [8.356, 6.01, 3.862], [0.494, 2.452, 7.106], [5.998, 7.69, 5.078], [7.368, 1.092, 10.44], [0.648, 9.253, 7.999], [8.968, 8.61, 4.659], [8.734, 9.221, 7.723], [7.905, 5.428, 1.176], [2.507, 6.051, 3.866], [6.99, 4.413, 7.393], [9.304, 4.059, 9.048], [0.473, 9.462, 3.174], [3.54, 2.453, 7.1], [3.636, 5.594, 6.51], [5.986, 5.064, 5.181], [1.203, 10.128, 10.305], [6.886, 3.525, 10.195], [6.287, 7.241, 7.829], [6.839, 8.971, 10.373], [8.998, 0.874, 5.342], [3.461, 7.863, 8.231], [8.722, 6.829, 6.694], [8.428, 6.627, 9.425], [0.148, 2.823, 0.382], [4.323, 0.726, 1.512], [0.759, 6.305, 7.786], [8.619, 2.584, 1.627], [9.624, 0.996, 9.092], [6.714, 10.097, 5.705], [3.031, 6.263, 10.588], [3.073, 9.947, 3.584], [5.981, 2.019, 6.506], [1.006, 5.342, 1.21], [3.938, 3.782, 4.837], [1.789, 7.89, 1.644], [1.442, 0.332, 6.323], [1.012, 8.6, 5.507], [6.129, 10.012, 8.211], [9.814, 0.285, 1.479], [1.207, 3.771, 5.023], [3.35, 1.747, 3.79], [0.495, 7.382, 10.247], [4.694, 5.484, 2.617], [5.794, 6.655, 10.354], [9.307, 8.944, 10.297], [4.157, 7.911, 3.196], [7.923, 3.216, 4.676], [0.527, 1.381, 4.155], [6.441, 7.742, 1.99], [0.13, 6.763, 3.743], [10.002, 3.667, 3.28], [2.053, 3.429, 2.329], [3.033, 10.485, 8.432], [6.084, 3.051, 2.409], [3.41, 8.018, 5.425], [4.04, 3.319, 0.689], [5.779, 0.408, 3.654], [4.09, 8.913, 0.136], [4.764, 4.808, 8.614], [2.077, 1.786, 9.729], [4.059, 10.344, 6.13]], "Si": [[1.576, 6.697, 0.532], [3.183, 0.591, 2.693], [9.289, 7.371, 3.62]]}}, "run_times": ["melt and quench on the learned potential PET-MAD-S 1.6 (with VASP's single points, to correct its pressure), 6 runs (99 to 102 atoms): 3,299 to 9,871 s each on 4 vCPUs (AMD EPYC, Intel Xeon).", "r²SCAN+rVV10 relaxation in VASP, 6 runs (99 to 102 atoms): 497 to 619 s each on 16 vCPUs (AMD EPYC, Intel Xeon).", "r²SCAN response to a field in VASP, 4 runs (99 to 102 atoms): 863 to 2,133 s each on 16 vCPUs (AMD EPYC, Intel Xeon).", "r²SCAN+rVV10 force constants in VASP, 4 runs (99 to 102 atoms): 578 to 842 s each on 16 vCPUs (AMD EPYC, Intel Xeon).", "r²SCAN+rVV10 elastic constants in VASP, 6 runs (99 to 102 atoms): 802 to 1,333 s each on 16 vCPUs (AMD EPYC, Intel Xeon).", "HSE06 levels in VASP, 4 runs (99 to 102 atoms): 216 to 368 s each on 16 vCPUs (AMD EPYC, Intel Xeon).", "r²SCAN optical spectrum in VASP, 4 runs (99 to 102 atoms): 571 to 934 s each on 16 vCPUs (AMD EPYC, Intel Xeon)."]}